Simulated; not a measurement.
{"formula": "TaVI6", "space_group": "P-31m", "property": "effective masses", "method": {"name": "r²SCAN+U+rVV10 without spin–orbit coupling or phonons, as the bare bands' conductivity masses, averaged over each edge's carriers at 300 K", "program": "The DFT code and BoltzTraP2 26.3.1"}, "notes": ["A carrier's mass is the harmonic mean over directions.", "The distance to the next band is the least at one k-point, among the states within 0.1 eV of the edge.", "A density-of-states mass is that of one band with both spins which would hold as many carriers.", "The moments are held in their order, which a real crystal may have lost at 300 K. Another order, even of nearly the same energy, can halve or double a heavy mass.", "These masses can depend strongly on the U, and with the same U two codes differed by a quarter in one of our tests. Real carriers in such a crystal may hop as small polarons, which are left out.", "Coordinates of k are in the reciprocal axes of the conventional cell.", "The remaining notes are on the crystal's structure and ground state.", "The ground state's two gaps alone don't show whether spin–orbit coupling has inverted the bands.", "The magnetic orders were compared without spin–orbit coupling, which is strong on Ta, and can change which is lowest.", "r²SCAN+U+rVV10 can choose the wrong magnetic order, or give one to a crystal that really has none."], "caution": "Some of these results are doubtful; see the notes after them.", "values": {"electron_mass_mₑ": 3.0, "electron_masses_by_direction_mₑ": {"in the ab plane": 2.6, "along c": 4.5}, "electron_density_of_states_mass_mₑ": 5.5, "effective_density_of_conduction_states_at_300_K_per_cm3": 3.3e+20, "conduction_bottom_at": "near k = (0.5, 0, 0.38)", "distance_to_the_next_conduction_band_of_its_spin_eV": 0.0, "distance_to_the_conduction_bottom_of_the_other_spin_eV": 0.27, "hole_mass_mₑ": 1.1, "hole_masses_by_direction_mₑ": {"in the ab plane": 2.8, "along c": 0.51}, "hole_density_of_states_mass_mₑ": 1.3, "effective_density_of_valence_states_at_300_K_per_cm3": 3.7e+19, "valence_top_at": "near k = (0.33, 0.33, 0.47)", "distance_to_the_next_valence_band_of_its_spin_eV": 1.57, "distance_to_the_valence_top_of_the_other_spin_eV": 0.85}, "structure": {"cell": {"a": 7.143, "c": 6.531}, "sites": [["Ta", "1a", 0, 0, 0], ["V", "1b", 0, 0, 0.5], ["I", "6k", 0.3201, 0, 0.2449]], "relaxed_in": "r²SCAN+U+rVV10 (U = 1 eV on V)", "starting_structure": "a calculated one, made by putting other elements into a structure from the Materials Project or the Crystallography Open Database and relaxing it with the learned potential PET-OMat"}, "ground_state": {"method": "r²SCAN+U+rVV10", "program": "dft", "energy_above_hull_meV_per_atom": 30, "magnetic_order": "ferrimagnetic", "kind_of_order_is_decided_in_this_method": false}, "notes_on_the_results": {"notes": ["Spin–orbit coupling, which is left out, takes much of r²SCAN+U+rVV10's gap, so the real masses may be far from these, and even several times lighter.", "HSE06 puts the conduction bottom at L, so the electrons' masses may differ from these.", "The gap of these bands, 0.15 eV, is well under HSE06's, 0.77, but HSE06 can overstate the gaps of such compounds, so either may be the nearer.", "The real crystal may be a metal, without these band edges.", "The remaining notes are on the crystal's structure and ground state.", "The magnetic order is undecided, since the lowest states are too close to rank with confidence.", "The crystal has moments on Ta, which has no U, and in our tests on such compounds so narrow a gap in r²SCAN+U+rVV10 was typically a seventh of HSE06's."], "on_the_method": {"known_error": "We have no test on magnets or on bands as narrow as its electrons', whose masses depend strongly on the functional and the U, and whose real carriers often hop as small polarons."}}, "run_times": {"this_property": ["r²SCAN+U+rVV10 single point with band energies, 6 runs (8 atoms, 192 k-points, spin-polarised): from 11 s (bands at 2 k-points) to 53 s (bands at 320 k-points) on 16 vCPUs (Intel Xeon), summing to 3.0 min.", "BoltzTraP2, band interpolation and Boltzmann transport (8 atoms, 5 bands, 437 irreducible k-points): 8 s on 4 vCPUs (AMD EPYC).", "Together these used 49 vCPU-minutes."]}}